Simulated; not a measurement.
{"formula": "Ir2AuSi4", "space_group": "R-3m", "property": "optical response and colour of a metal", "method": {"name": "r²SCAN", "program": "dft", "known_error": "In our tests on 21 metals, its reflectance near 633 nm missed the measured one by 4 percentage points in the median, but by 19 to 28 in copper, TiN and AuAl₂, and in an earlier test by 38 in VN."}, "notes": ["The spectrum is that of independent particles, without local fields or spin–orbit coupling. The free electrons' damping isn't calculated, but taken as 0.1 eV. The transitions between bands are smeared by 0.1 eV, and their lifetimes, which would smooth peaks and dips, are left out.", "A reflectance is a flat surface's at normal incidence, and the colour is that of its mirror reflection in daylight. They and ε are means over polarisations. The film is free-standing and has that mean ε, and the sunlight is AM1.5G. The sphere is far smaller than the wavelength, and a value for a range is a mean over photon energy. The dip is the lowest clear local minimum from 390 to 750 nm, and its place is only rough.", "The lowest plasmon is taken as the first energy at which ε₁ rises through zero with an ε₂ under 2, or under 5 if that zero is sharp. The strongest peak of energy loss can lie far higher. Over 8 eV ε₁ often grazes zero, so the plasmon can be many eV wide, and another zero could have counted. Its energy hasn't been tested against measurement."], "structure": {"cell": {"a": 3.856, "c": 26.177}, "sites": [["Ir", "6c", 0, 0, 0.1025], ["Au", "3a", 0, 0, 0], ["Si", "6c", 0, 0, 0.1948], ["Si", "6c", 0, 0, 0.3945]], "relaxed_in": "r²SCAN", "starting_structure": "a guess, made by putting other elements into a known structure and scaling its cell"}, "values": {"unscreened_plasma_energy_of_free_electrons_eV": 6.16, "least_unscreened_plasma_energy_over_polarisations_eV": 3.97, "polarisation_of_plasmon_and_onset": "across c", "lowest_plasmon_eV": 19.75, "interband_onset_eV": null, "reflectance_percent": {"450 nm": 47, "550 nm": 43, "633 nm": 49, "650 nm": 51}, "permittivity_at_633_nm": {"ε1": -2.7, "ε2": 11}, "dip_in_reflectance": {"wavelength_nm": 540, "reflectance_percent": 43}, "interband_ε2": {"0.5 eV": 36, "0.75 eV": 28, "1 eV": 18, "1.25 eV": 13, "1.5 eV": 13, "2 eV": 10, "3 eV": 9.7, "5 eV": 8.2}, "plasmonic_quality_−ε1/ε2_at_633_nm": 0.25, "colour_CIELAB": {"L*": 73, "a*": 4, "b*": -3, "C*": 5}, "sunlight_absorbed_by_an_opaque_piece_percent": 41, "daylight_through_a_10_nm_film_percent": 38, "width_of_hyperbolic_range_eV": 0.0, "absorption_of_a_small_sphere_in_water_um2_per_um3": {"400 to 700 nm": 18, "700 to 1350 nm": 6.9}, "mean_interband_ε2_from_800_to_2500_nm": 21}, "ground_state": {"method": "r²SCAN", "program": "dft", "energy_above_hull_meV_per_atom": 130, "magnetic_order": "none"}, "notes_on_the_results": {"notes": ["The free electrons' plasma energy is 6.16 eV (7.0 across c and 4.0 along c). The plasmon is given for light polarised across c, where the crystal conducts best. That polarisation's ε₁ first rises through zero at 3.56 eV, but with an ε₂ of 6.6 that is too damped to count as a plasmon. The lowest zero that is sharp, or has little loss, is the plasmon at 19.75 eV.", "Up to 8 eV, the mean ε₂ of the transitions between bands has a local peak of 13 at 2.5 eV. For light polarised across c, the ε₂ of the transitions between bands is already over 1 at 0.3 eV, the lowest energy that is looked at, so no onset is given. A clear window, in which it stays under 1 just above the plasmon, is looked for only where the plasmon lies under 5 eV.", "At 633 nm, by axis, ε is −6.2 + 12i across c and 4.3 + 7.8i along c. Depending on the polarisation, it reflects 58% across c and 32% along c, a contrast of 27 points by the unrounded values.", "Between 0.5 and 5 eV, a small sphere of it in water absorbs with its most prominent peak at 3.24 eV, where its cross-section for each volume is 38 μm² per μm³ and ε is −2.0 + 6.7i for the polarisation that absorbs most. The sphere's plasmon needs ε₁ near −3.5 and a small ε₂.", "From 1.32 eV to 3.56 eV, ε₁ is negative for one polarisation and positive for another, and that is the widest of several such stretches. But to count as hyperbolic it has to be larger in size than ε₂ in both, and no such range is 0.05 eV wide. Within that stretch it comes nearest at 1.94 eV, where ε is −6.4 + 13i across c and 4.1 + 8.0i along c."]}, "run_times": {"this_property": ["r²SCAN single point with independent-particle optics (7 atoms, 675 k-points, 82 bands, k·p interpolation between the k-points): 47 s on 4 vCPUs (AMD EPYC)."]}}